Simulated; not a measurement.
{"material": "amorphous Al₇₉Si₂₁ oxide", "family": "silicate glasses and oxynitrides", "design": {"base": "Al", "second": "Si", "second_percent": 21, "third": null, "third_percent": 0, "fourth": null, "fourth_percent": 0, "nitrogen": 0}, "nominal_atomic_percent": {"Al": 30.33, "O": 61.61, "Si": 8.06}, "method": "One cell of this glass, which learned potentials quenched from the melt and DFT then relaxed. One cell's values scatter about the glass's. Springs kept the hot anions from pairing. So fast a quench leaves more disorder than a real glass has, and the composition may really crystallise or unmix. VASP then calculated the cells in r²SCAN+rVV10 at one k-point, without spin. A cell counts as relaxed if no force is over 0.15 eV/Å. A learned potential proposes how the ions follow a strain or a field, and directions in which it slides are pinned. That can leave one cell's modulus a fifth too high. The moduli are Voigt's averages, an upper bound. Neighbours are counted within 1.32 times the cation's usual distance to its three nearest anions, and their means are over the cations. The mean bond length averages each kind of bond's median. The formation energy is from the elements' crystals and molecules, whose runs had their own cutoff and k-meshes, with no correction. The electrons' responses are plain r²SCAN's. The spectrum is of independent electrons on a finer mesh, with the empty bands raised by HSE06's shift. Tauc's line is fitted where α is 30,000 to 200,000 per cm, and no gap is given where it ends well below the cells' lowest transitions. The index is at 633 nm, from ε∞ in a finite field, with that spectrum's dispersion.", "check_against_measurements": {"summary": "Against measurements on dense films and bulk glasses of oxides and oxynitrides, this method's mean error, and its root-mean-square error in a change, were: density 1% low and 5% (45 cases); Young's modulus 18% low and 21% (29 cases); index 1% high and 3% (34 cases); dielectric constant κ 3% low and 37% (76 cases); Tauc gap 13% low and 23% (31 cases, and 1 with no value). Over amorphous materials of all sorts, they were 1% high and 2% for 50 bond lengths, and 1% high and 13% for 53 coordination numbers. No formation energy or thermal conductivity was compared.", "properties": {"density": {"bar": "met", "least_change_taken_as_resolved": "12%"}, "Young's modulus": {"bar": "missed, with an error in a change of 21% (23% among films), against a bar of 11% and 64% for predicting no change", "least_change_taken_as_resolved": "26%"}, "refractive index": {"bar": "missed, with an error in a change of 4.1% among films, against a bar of 3.5% and 19% for predicting no change", "least_change_taken_as_resolved": "7%"}, "dielectric constant κ": {"bar": "missed, with an error in a change of 37% (45% among films), against a bar of 15% and 90% for predicting no change", "least_change_taken_as_resolved": "45%"}, "Tauc gap": {"bar": "missed, with an error in a change of 23%, against a bar of 9% and 39% for predicting no change", "least_change_taken_as_resolved": "26%"}, "mean bond length": {"bar": "missed, with an error in a change of 2.7% among films, against a bar of 2% and 22% for predicting no change", "least_change_taken_as_resolved": "4%"}, "mean coordination number": {"bar": "missed, with an error in a change of 13% (15% among films), against a bar of 10% and 69% for predicting no change", "least_change_taken_as_resolved": "17%"}}}, "atoms_in_the_cell": {"Al": 30, "O": 61, "Si": 8}, "density_g_per_cm3": 3.01, "youngs_modulus_gpa": 149.934, "mean_coordination": 4.447, "mean_bond_length_angstrom": 1.783, "formation_energy_ev_per_atom": -3.148, "bulk_modulus_gpa": 116.92, "shear_modulus_gpa": 58.282, "failures": [], "structure_from_the_learned_potential": {"cubic_cell_side_angstrom": 10.348, "positions_angstrom": {"Al": [[5.474, 0.179, 4.918], [7.768, 4.76, 6.621], [0.327, 4.323, 5.842], [3.4, 6.635, 7.577], [0.65, 8.824, 3.764], [8.65, 0.365, 5.402], [0.716, 1.412, 2.748], [0.069, 2.082, 10.142], [9.555, 8.26, 9.734], [8.857, 4.883, 9.741], [7.592, 4.604, 1.737], [0.201, 10.242, 7.498], [1.288, 6.503, 4.877], [2.282, 1.18, 8.852], [2.899, 3.216, 1.128], [6.024, 9.566, 1.329], [7.944, 8.889, 3.554], [5.615, 6.958, 0.4], [10.258, 6.662, 1.709], [0.255, 6.853, 7.797], [4.724, 5.391, 5.682], [7.249, 2.776, 9.191], [5.53, 2.839, 5.099], [4.933, 1.43, 7.963], [8.366, 0.57, 0.815], [1.483, 5.107, 9.759], [2.937, 9.417, 2.041], [2.966, 6.285, 1.664], [3.528, 7.864, 4.576], [2.613, 3.612, 3.831]], "O": [[2.726, 9.202, 0.339], [3.073, 4.238, 9.887], [1.362, 6.041, 0.896], [3.098, 4.684, 2.342], [7.433, 3.993, 0.14], [4.497, 0.023, 2.025], [3.08, 6.459, 5.717], [5.032, 6.56, 4.22], [8.16, 4.0, 8.154], [7.637, 3.597, 3.128], [0.05, 0.74, 5.849], [9.967, 1.176, 1.369], [5.497, 1.64, 3.694], [8.272, 9.556, 9.699], [0.117, 8.569, 8.156], [7.734, 9.57, 1.947], [5.459, 3.078, 8.794], [6.58, 6.629, 9.311], [1.948, 2.593, 2.47], [1.505, 10.106, 2.865], [6.651, 8.776, 7.725], [0.206, 6.075, 6.256], [0.327, 7.069, 3.383], [4.301, 9.359, 4.689], [1.709, 8.269, 5.04], [6.235, 5.711, 1.869], [1.984, 0.511, 7.13], [6.621, 0.985, 8.475], [3.323, 2.419, 7.984], [7.777, 6.468, 6.936], [2.272, 2.025, 4.8], [9.944, 2.31, 3.785], [6.253, 4.287, 5.873], [5.229, 1.418, 6.196], [4.148, 3.906, 4.758], [9.444, 9.508, 4.188], [1.766, 6.14, 8.36], [0.481, 0.798, 8.97], [8.594, 1.82, 9.862], [7.091, 9.847, 4.795], [7.78, 1.936, 5.173], [3.932, 0.315, 8.982], [8.967, 4.204, 5.362], [8.672, 10.271, 7.181], [1.947, 2.072, 0.027], [9.016, 5.512, 1.264], [3.003, 7.747, 2.774], [10.016, 8.225, 1.01], [9.502, 6.492, 9.152], [5.689, 7.981, 2.05], [4.545, 2.691, 1.342], [1.376, 4.734, 4.503], [0.877, 3.024, 6.804], [7.596, 7.194, 3.656], [5.214, 6.77, 6.919], [6.526, 1.053, 1.123], [3.935, 4.898, 7.502], [3.495, 8.195, 8.304], [5.382, 8.864, 10.172], [0.102, 3.952, 9.796], [3.976, 6.579, 0.31]], "Si": [[8.595, 2.994, 4.26], [3.974, 3.763, 8.604], [5.25, 1.514, 2.068], [1.424, 1.663, 6.075], [6.558, 7.14, 7.751], [7.52, 9.996, 8.285], [6.154, 6.81, 3.094], [3.855, 9.101, 9.545]]}}, "structure_relaxed_by_dft": {"cubic_cell_side_angstrom": 10.351, "positions_angstrom": {"Al": [[5.483, 0.182, 4.922], [7.772, 4.762, 6.62], [0.329, 4.322, 5.842], [3.396, 6.639, 7.576], [0.652, 8.829, 3.767], [8.659, 0.358, 5.403], [0.713, 1.41, 2.737], [0.062, 2.085, 10.136], [9.564, 8.267, 9.737], [8.854, 4.885, 9.744], [7.59, 4.607, 1.738], [0.203, 10.242, 7.498], [1.288, 6.503, 4.879], [2.281, 1.18, 8.856], [2.894, 3.22, 1.13], [6.028, 9.57, 1.336], [7.949, 8.889, 3.555], [5.621, 6.966, 0.401], [10.257, 6.666, 1.715], [0.253, 6.854, 7.796], [4.719, 5.39, 5.687], [7.253, 2.778, 9.191], [5.521, 2.845, 5.1], [4.932, 1.434, 7.964], [8.368, 0.568, 0.81], [1.477, 5.113, 9.762], [2.937, 9.42, 2.044], [2.968, 6.284, 1.662], [3.527, 7.867, 4.579], [2.613, 3.611, 3.833]], "O": [[2.729, 9.215, 0.34], [3.068, 4.245, 9.895], [1.359, 6.045, 0.9], [3.096, 4.683, 2.341], [7.437, 3.988, 0.144], [4.497, 0.023, 2.029], [3.074, 6.46, 5.719], [5.024, 6.557, 4.223], [8.163, 4.006, 8.155], [7.645, 3.603, 3.134], [0.057, 0.733, 5.85], [9.965, 1.184, 1.365], [5.502, 1.644, 3.698], [8.273, 9.553, 9.698], [0.117, 8.57, 8.158], [7.737, 9.575, 1.95], [5.463, 3.084, 8.795], [6.579, 6.633, 9.312], [1.959, 2.579, 2.477], [1.504, 10.11, 2.865], [6.641, 8.78, 7.723], [0.206, 6.073, 6.259], [0.329, 7.071, 3.387], [4.319, 9.355, 4.681], [1.711, 8.273, 5.042], [6.23, 5.711, 1.866], [1.989, 0.508, 7.14], [6.619, 0.988, 8.472], [3.323, 2.422, 7.99], [7.781, 6.471, 6.935], [2.298, 2.034, 4.817], [9.961, 2.316, 3.784], [6.253, 4.289, 5.875], [5.232, 1.423, 6.196], [4.146, 3.913, 4.756], [9.45, 9.509, 4.187], [1.767, 6.146, 8.364], [0.48, 0.793, 8.975], [8.595, 1.812, 9.852], [7.098, 9.85, 4.792], [7.795, 1.93, 5.177], [3.936, 0.316, 8.984], [8.97, 4.201, 5.368], [8.676, 10.263, 7.18], [1.943, 2.08, 0.024], [9.012, 5.519, 1.265], [3.005, 7.747, 2.772], [10.011, 8.23, 1.017], [9.509, 6.494, 9.159], [5.692, 7.985, 2.052], [4.537, 2.686, 1.334], [1.377, 4.734, 4.504], [0.872, 3.021, 6.806], [7.593, 7.194, 3.663], [5.212, 6.766, 6.916], [6.53, 1.056, 1.126], [3.933, 4.899, 7.499], [3.504, 8.197, 8.304], [5.388, 8.87, 10.178], [0.099, 3.954, 9.805], [3.979, 6.588, 0.311]], "Si": [[8.604, 2.992, 4.264], [3.973, 3.77, 8.612], [5.25, 1.517, 2.069], [1.432, 1.659, 6.077], [6.556, 7.143, 7.748], [7.519, 9.998, 8.285], [6.148, 6.808, 3.097], [3.862, 9.104, 9.549]]}}, "run_times": ["melt and quench on the learned potential PET-MAD-S 1.6, 3 runs (99 atoms): 6,150 to 8,168 s each on 4 vCPUs (AMD EPYC).", "r²SCAN+rVV10 relaxation in VASP, 6 runs (99 atoms): 148 to 350 s each on 16 vCPUs (AMD EPYC, Intel Xeon).", "r²SCAN response to a field in VASP, 4 runs (99 atoms): 335 to 929 s each on 16 vCPUs (AMD EPYC, Intel Xeon).", "r²SCAN+rVV10 force constants in VASP, 4 runs (99 atoms): 301 to 531 s each on 16 vCPUs (AMD EPYC, Intel Xeon).", "r²SCAN+rVV10 elastic constants in VASP, with no result: 936 s on 16 vCPUs (AMD EPYC).", "HSE06 levels in VASP, 4 runs (99 atoms): 76 to 157 s each on 16 vCPUs (AMD EPYC, Intel Xeon).", "r²SCAN optical spectrum in VASP, 4 runs (99 atoms): 220 to 509 s each on 16 vCPUs (AMD EPYC, Intel Xeon).", "melt and quench on the learned potential PET-MAD-S 1.6 (with VASP's single points, to correct its pressure), 3 runs (99 atoms): 5,787 to 6,847 s each on 4 vCPUs (AMD EPYC).", "r²SCAN+rVV10 elastic constants in VASP, 5 runs (99 atoms): 764 to 857 s each on 16 vCPUs (AMD EPYC)."]}